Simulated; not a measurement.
{"formula": "SrAs", "space_group": "P-62m", "property": "point defect", "of": {"defect": "Si on As's site", "site": ["As", "2e", 0, 0, 0.298]}, "method": {"name": "r²SCAN+rVV10 supercell at one k-point, searched from several starting structures in PBEsol, corrected for its size, and set against HSE06's band edges", "program": "VASP 6.6.1, with our DFT code for the band edges and the permittivity, and pydefect 0.10.1 for the correction", "known_error": "Twenty-four acceptors' levels were 0.26 eV from measured ones on average, and mostly too deep; formation energies were 0.5 eV off for Schottky and Frenkel pairs, nearly all in halides, and a like calculation of neutral oxygen vacancies was 0.8 eV off."}, "notes": ["Charges from +3 to −1 were calculated, in a supercell of 48 atoms whose images lie 10.3 Å apart. There, at one mean-value k-point, away from Γ, VASP relaxed 15 defect structures with PBEsol, and then, with r²SCAN+rVV10, the best at each charge that the defect held. A relaxation stops, often at its first step in the second functional, once it is predicted to gain under 4 meV more in the first or 8 meV in the second, and that gain is counted. One that runs out of steps may have up to 50 meV left. The size correction (after Kumagai and Oba) uses a static permittivity of 9.4 to 15.6 by axis. Of two sites it is on the one that is lowest at a charge of −1, by 0.02 eV in PBEsol. Its other charges were started only there, and on another site its levels may differ.", "Each charge's spin was chosen at a k-point that splits degenerate levels, and in PBEsol unless another came close there, so a higher one may be the true one. Only the nearest neighbours are listed, so longer bonds may be left out."], "caution": "Some of these results are doubtful; see the notes after them.", "structure": {"cell": {"a": 8.268, "c": 6.188}, "sites": [["Sr", "3f", 0.3116, 0, 0], ["Sr", "3g", 0.646, 0, 0.5], ["As", "2e", 0, 0, 0.298], ["As", "4h", "1/3", "2/3", 0.2076]], "relaxed_in": "r²SCAN+rVV10", "starting_structure": "a calculated one from the Materials Project"}, "values": {"host_band_gap_eV": 0.65, "stable_charges": null, "transition_levels": [{"charges": "+1/0", "above_valence_band_eV": null, "below_conduction_band_eV": null}, {"charges": "0/-1", "above_valence_band_eV": null, "below_conduction_band_eV": null}], "formation_energy_with_fermi_level_at_valence_band_top_eV": {"+1": 1.92, "0": null, "-1": 2.93}, "formation_energy_with_fermi_level_in_mid_gap_eV": null, "growth_for_these_energies": {"favours_the_defect": "most", "chemical_potentials_from_elements_at_0_K_eV": {"Si": -0.75, "As": -0.72}, "in_equilibrium_with": ["solid Sr₅As₄ (structure by analogy)", "solid Sr₄SiAs₄ from the Materials Project"]}, "unpaired_electrons": {"+1": 2, "-1": 0}}, "ground_state": {"method": "r²SCAN+rVV10", "program": "our DFT code", "energy_above_hull_meV_per_atom": 0, "magnetic_order": "none"}, "notes_on_the_results": {"notes": ["Aligned by the mean electrostatic potential, HSE06's valence-band top lies 0.21 eV below r²SCAN+rVV10's, and its conduction-band bottom 0.15 eV above r²SCAN+rVV10's, whose gap is 0.30 eV with the supercell's settings. Unless it is said below, a deep level stays put while those edges move, so its depth changes by that edge's shift.", "The level (0/−1) isn't given: a further electron may well be held like the one before it, but this method can't show how deeply. Whatever that state's energy, the charges +1 and −1 cross 0.50 eV above the valence-band top and 0.15 eV below the conduction-band bottom, so the donor level is at least that deep. The charge of −1 may not be stable at all, since the state at a charge of 0 may lie lower.", "At a charge of −1, it has 1 As at 2.43 Å, where As had 1 As at 2.50 Å. At a charge of +1, with two unpaired electrons and 56% of the atoms' spin on one Si and one As, it has 1 As at 2.29 Å, where As had 1 As at 2.50 Å.", "Not every starting structure settled in the search for a distortion that traps a hole at a charge of −1, so a lower state at a charge of 0 may have been missed.", "These further numbers aren't settled. A state at a charge of 0 isn't counted, since a carrier might trap itself more deeply. If it is counted, then by r²SCAN+rVV10's own states, at +3, +2, +1, 0 and −1, (+1/0) lies 0.27 eV above the valence-band top. The formation energy in mid-gap is then 2.19 eV, under the conditions of growth that favour the defect most.", "There is only a bound on the energy at a charge of 0, so the levels on either side aren't settled, and nor is the energy in mid-gap.", "These numbers aren't settled, and are only for information. The charges that came out stable are +1 and −1. With the Fermi level at the valence-band top, the formation energy came out at 3.50 eV at a charge of +3 and 2.55 eV or less at 0. A bound isn't a run's energy, but that of the next charge with a weakly bound carrier added. Counted from the valence-band top, the runs put the level (+1/−1) at 0.50 eV. In mid-gap the formation energy came out at 2.25 eV.", "The remaining notes are on the crystal's structure and ground state.", "In r²SCAN+rVV10, a gap as narrow as this crystal's is often half the real one, or less."]}, "run_times": {"this_property": ["Our DFT code, r²SCAN single point, 2 runs (12 atoms): 14 s (36 k-points) and 22 s (150 k-points) on 4 vCPUs (AMD EPYC).", "Our DFT code, r²SCAN single point with band energies (12 atoms, 80 k-points, bands at 64 k-points): 15 s on 16 vCPUs (AMD EPYC).", "Our DFT code, r²SCAN single point with band energies, 3 runs (12 atoms, 80 k-points): from 16 s (bands at 6 k-points) to 21 s (bands at 12 k-points) on 4 vCPUs (AMD EPYC), summing to 54 s.", "Our DFT code, HSE06 single point with band energies (12 atoms, 80 k-points, bands at 1 k-point): 72 s on 16 vCPUs (AMD EPYC).", "Our DFT code, r²SCAN DFPT Γ-point phonons, permittivity and Born charges with their ground state (12 atoms, 80 k-points, 252-point k-mesh for the density and further k-points of its own for the field's response): 2.8 min on 16 vCPUs (AMD EPYC).", "pydefect, finite-size charge corrections, 17 runs: 2 to 5 s each on 4 vCPUs, summing to 45 s.", "Its runs, timed or not, include those on the perfect crystal, and any on an element, but not those behind its hull of competing phases."]}}